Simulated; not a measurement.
{"formula": "InAl3Sb4", "space_group": "P-43m", "property": "barrier to an ion's migration", "of": {"ion": "Sb", "charge": -3, "mechanism": "vacancy", "path": "the easiest"}, "method": {"name": "r²SCAN+rVV10 in a supercell, on paths from nudged elastic bands in the learned potential PET-MAD", "program": "The DFT code, with UPET 0.3.1 and ASE 3.30 for the paths", "known_error": "Ions with a charge of over 2, whose supercells err more, weren't tested against measurements, but plain r²SCAN missed 15 measured barriers of other vacancies by 0.12 eV on average."}, "notes": ["The values leave out spin–orbit coupling.", "The remaining notes are on the crystal's structure and ground state.", "Without spin–orbit coupling, a narrow gap in r²SCAN+rVV10 of a compound of Sb, Te, Hg or Tl can be too wide as well as too narrow.", "With spin–orbit coupling a gap in r²SCAN+rVV10 is usually too narrow, so it needn't be nearer the real one than the gap without."], "caution": "Some of these results are doubtful; see the notes after them.", "structure": {"cell": {"a": 6.245}, "sites": [["In", "1a", 0, 0, 0], ["Al", "3c", 0, 0.5, 0.5], ["Sb", "4e", 0.2582, 0.2582, 0.2582]], "relaxed_in": "r²SCAN+rVV10", "starting_structure": "an ordered model of a disordered alloy, made by putting other elements into a structure from the Materials Project or the Crystallography Open Database and relaxing it with the learned potential PET-OMat"}, "values": {"barrier_eV": null}, "ground_state": {"method": "r²SCAN+rVV10", "program": "dft", "energy_above_hull_meV_per_atom": 6, "magnetic_order": "none"}, "notes_on_the_results": {"notes": ["No barrier is given, since with the charge of Sb as a simple ion, the vacancy's supercell has no gap left, so either that isn't its charge or the supercell is too small.", "The search ran in the learned potential PET-MAD, in a supercell of 64 atoms that repeats every 12.5 Å, with the crystal's lattice held. The vacancy is made by removing Sb³⁻, against a uniform background charge. A real vacancy may take a lower charge than that.", "As the potential relaxes it in this supercell, without DFT, the vacancy is on a single site (1 atom of In has moved 1.1 Å).", "Energies are counted from the vacancy's lowest form, and the potential's values, in the same supercell, are in brackets. Those come from structures that the potential relaxed and DFT didn't. The hop calculated in r²SCAN+rVV10 is one of 4.42 Å along ⟨110⟩, with its saddle at 1.10 eV (1.88).", "The potential's own energies, on structures that it relaxed and DFT didn't, give 1.88 eV in this supercell. Taken as they stand, DFT's give a path in all three directions at 1.10 eV. That figure fails a check, so it may be far off, and doesn't count as a value.", "In the supercell the potential has 1.88 eV for the saddle that limits its own easiest path, and on the same structures, with no atom moved, a second potential, PET-OMat, has 1.62 eV."]}, "run_times": {"this_property": ["The learned potential PET-MAD, relaxations and nudged elastic bands for a vacancy's hops (63 atoms, at least 4 paths, minima and saddles relaxed again with 255 atoms): 2.9 min on 16 vCPUs (Intel Xeon).", "The learned potential PET-MAD, finite-difference Hessian to precondition DFT's steps, 2 runs (63 atoms): 57 to 58 s each on 4 vCPUs (AMD EPYC).", "r²SCAN+rVV10 single point, 14 runs (63 atoms, 1 k-point, charged cell): 8 to 14 s each on 16 vCPUs (AMD EPYC), summing to 2.7 min.", "Together these used 98 vCPU-minutes."]}}